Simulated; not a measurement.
{"formula": "LaUSe4", "space_group": "C2/m", "property": "effective masses", "method": {"name": "r²SCAN+rVV10 without spin–orbit coupling or phonons, as the bare bands' conductivity masses, averaged over each edge's carriers at 300 K", "program": "The DFT code and BoltzTraP2 26.3.1"}, "notes": ["The layers lie in the bc plane.", "A carrier's mass is the harmonic mean over directions.", "The distance to the next band is the least at one k-point, among the states within 0.1 eV of the edge.", "The masses are averaged over magnetic domains.", "The moments are held in their order, which a real crystal may have lost at 300 K. Another order, even of nearly the same energy, can halve or double a heavy mass.", "In reality an actinide's 5f bands are much changed by spin–orbit coupling and by correlation, which are left out, so the figures for any edge that is made of them are only a rough guide.", "The remaining notes are on the crystal's structure and ground state.", "A partly filled 5f shell has several states in r²SCAN, and a calculation can end in one that is up to 0.1 eV per atom above the lowest, with another gap and another ranking of the magnetic orders.", "The ground state's moments on uranium are the spins alone, without the orbital moments that spin–orbit coupling brings. The real moments on uranium, and their order, may be quite different, or they may vanish.", "r²SCAN puts the filled 5f levels of uranium too high and the empty ones too low, so the real gap may be much wider than r²SCAN's.", "With spin–orbit coupling a gap in r²SCAN+rVV10 is usually too narrow, so it needn't be nearer the real one than the gap without.", "r²SCAN+rVV10 can choose the wrong magnetic order, or give one to a crystal that really has none."], "caution": "Some of these results are doubtful; see the notes after them.", "values": {"electron_mass_mₑ": 7.5, "electron_masses_by_direction_mₑ": {"along b": 3.5, "at 19° from a": 14, "at 19° from the normal to the ab plane": 25}, "electron_mass_within_layers_mₑ": 6.0, "electron_density_of_states_mass_mₑ": 9.9, "effective_density_of_conduction_states_at_300_K_per_cm3": 7.8e+20, "distance_to_the_next_conduction_band_of_its_spin_eV": 0.0, "hole_mass_mₑ": 5.1, "hole_masses_by_direction_mₑ": {"at 5° from the normal to the ab plane": 3.8, "at 5° from a": 5.0, "along b": 8.3}, "hole_mass_within_layers_mₑ": 5.2, "hole_density_of_states_mass_mₑ": 5.2, "effective_density_of_valence_states_at_300_K_per_cm3": 3e+20, "distance_to_the_next_valence_band_of_its_spin_eV": 0.02}, "structure": {"cell": {"a": 11.95, "b": 4.294, "c": 7.497, "beta": 102.86}, "sites": [["La", "2a", 0, 0, 0], ["U", "2d", 0, 0.5, 0.5], ["Se", "4i", 0.1223, 0, 0.4004], ["Se", "4i", 0.3729, 0, 0.1506]], "relaxed_in": "r²SCAN+rVV10", "starting_structure": "a calculated one from the Alexandria database"}, "ground_state": {"method": "r²SCAN+rVV10", "program": "dft", "energy_above_hull_meV_per_atom": 151, "magnetic_order": "antiferromagnetic"}, "notes_on_the_results": {"notes": ["The magnetic cell is twice as large as the crystal's primitive cell. That folds the bands, so the next band can be the same one, brought from another wavevector.", "A check of the slopes at some points suggests that the interpolation makes the holes about 8% too heavy."], "on_the_method": {"known_error": "We have no test on magnets or on bands as narrow as its electrons' and holes', whose masses depend strongly on the functional, and whose real carriers often hop as small polarons."}}, "run_times": {"this_property": ["r²SCAN+rVV10 single point with band energies, 6 runs (12 atoms, 120 k-points, spin-polarised): from 41 s (bands at 1 k-point) to 1.9 min (bands at 320 k-points) on 16 vCPUs (Intel Xeon), summing to 8.5 min.", "BoltzTraP2, band interpolation and Boltzmann transport (12 atoms, 16 bands, 578 irreducible k-points): 10 s on 4 vCPUs (AMD EPYC).", "Together these used 2.3 vCPU-hours."]}}